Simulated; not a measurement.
{"formula": "CuNiGeS4", "space_group": "Imma", "property": "orbital make-up of the electronic states", "method": {"name": "r²SCAN, with Löwdin's projections of the states", "program": "our DFT code", "known_error": "In our tests on 61 crystals, our DFT code and VASP agreed within 0.05 eV on a centre and 1 point on a share nine times in ten, but another choice of orbitals often changes a share by 10 to 60% of itself, and typically moves a centre by 0.1 eV, or by 0.3 for an early metal's d and 0.7 for a metal's p."}, "notes": ["Our DFT code projects the states on free atoms' orbitals, made orthogonal by Löwdin's method, and our own script averages over energy, so counts and shares are approximate.", "A shell's centre is the mean energy of the middle 80% of its filled states, over all its element's atoms, and its marks are the means around their 10% and 90% points. Its count includes its share of the bonds, so a formally empty shell has one too.", "Energies are from the Fermi level, and states are counted down to −12 eV, or −17 for Ge 4s, Ge 4p and S 3p. A shell may have gaps between its marks, so its centre is a mean and needn't be a level. Weight in a distant band can pull a mark far out, and the centre too.", "Densities of states are of both spins, and are converged to about 5%, except beside narrow peaks and in dips. Those at the Fermi level are averaged over about 0.1 eV, so beside a steep edge they take in its tail.", "The rest of the states lies in shells that aren't named, such as most elements' outer s, or in no orbital, as between the atoms. Most metals' empty p shells aren't projected on, so their neighbours' counts and shares take in part of that weight.", "The remaining notes are on the crystal's structure and ground state.", "Without a U, r²SCAN can turn an insulating sulfide or selenide with moments into a metal, as r²SCAN did GaV₄S₈ in our tests, though most such metals had no gap in HSE06 either.", "r²SCAN can give a metal moments that are too large, or that the real one lacks, and can choose the wrong order."], "caution": "The crystal's structure or ground state is in some doubt; see the notes after the results.", "structure": {"cell": {"a": 6.962, "b": 7.014, "c": 9.615}, "sites": [["Cu", "4e", 0, 0.25, 0.6323], ["Ni", "4c", 0.25, 0.25, 0.25], ["Ge", "4a", 0, 0, 0], ["S", "8h", 0, 0.0223, 0.2449], ["S", "8i", 0.2403, 0.25, 0.0106]], "relaxed_in": "r²SCAN", "starting_structure": "a calculated one from the Alexandria database"}, "values": {"filled_shells": {"Cu 3d": {"electrons_per_atom": 9.6, "centre_eV": -2.55, "lower_mark_eV": -4.3, "upper_mark_eV": -1.1}, "Ni 3d": {"electrons_per_atom": 8.5, "centre_eV": -2.93, "lower_mark_eV": -4.9, "upper_mark_eV": -1.6}, "Ge 4s": {"electrons_per_atom": 1.3, "centre_eV": -9.98, "lower_mark_eV": -15.6, "upper_mark_eV": -4.6}, "Ge 4p": {"electrons_per_atom": 2.2, "centre_eV": null, "lower_mark_eV": null, "upper_mark_eV": -2.5}, "S 3p": {"electrons_per_atom": 4.6, "centre_eV": -3.89, "lower_mark_eV": -6.8, "upper_mark_eV": -1.1}}, "states_at_the_fermi_level_per_eV_per_atom": 0.26, "mean_states_per_eV_per_atom_in_ranges_from_the_fermi_level": {"−1.5 to 0 eV": 0.53, "−0.3 to 0 eV": 0.22, "0 to 0.3 eV": 0.25, "0 to 1.5 eV": 0.35}, "shares_at_the_fermi_level_percent": {"S 3p": 63, "Ni 3d": 21, "Cu 3d": 10, "Ge 4p": 1, "Ge 4s": 1, "the rest": 4}, "states_at_the_fermi_level_per_eV_per_atom_of_its_element": {"Cu 3d": 0.19, "Ni 3d": 0.39, "Ge 4s": 0.01, "Ge 4p": 0.017, "S 3p": 0.29}}, "ground_state": {"method": "r²SCAN", "program": "our DFT code", "energy_above_hull_meV_per_atom": 33, "magnetic_order": "ferromagnetic", "kind_of_order_is_decided_in_this_method": false}, "notes_on_the_results": {"notes": ["Part of Ge 4p lies far down, among the s bands, which pull its lower mark down to −14.3 eV, and can pull its centre too, which comes out at −7.39 eV, so neither is given as a value.", "Within 1.5 eV of the Fermi level the density of states, per eV and atom and averaged over about 0.1 eV, is highest (0.78) at −1.20 eV. Within 1.5 eV of the Fermi level it is lowest (0.21) at +0.60 eV.", "The remaining notes are on the crystal's structure and ground state.", "The magnetic order is undecided, since the lowest states are too close to rank with confidence."]}, "run_times": {"this_property": ["Our DFT code, r²SCAN single point with density of states (14 atoms, 7×7×7 k-mesh, 13×13×13 k-mesh for the density of states, spin-polarised): 78 s on 16 vCPUs (AMD EPYC)."]}}